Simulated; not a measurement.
{"formula": "Y4ON3", "space_group": "Pm-3m", "property": "surface energy and work function", "of": {"face": "(1 1 0)", "termination": "half a plane of Y2N2, with Y2ON at 1.72 Å beneath it as cut"}, "method": {"name": "r²SCAN on a slab", "program": "dft", "known_error": "In our r²SCAN tests, work functions were 0.2 eV too low on average and up to 0.7 (37 faces of 16 crystals), and five elements' mean surface energies within 21% of measurement; compounds' are untested."}, "notes": ["The surface stress is rough: in our test on one face of a metal, it went from 0.8 to 1.9 N/m with the mesh and the thickness.", "The cut leaves half of one plane on each side, and a face that ends in a whole plane can have very different values.", "The cut breaks 17.9 Y–N (2.43 Å) and 6.0 Y–O (2.43 Å) bonds per nm², for the two new faces together.", "The slab is bare and stoichiometric. A learned potential (PET-OMat) chose its cut and starting positions, from which r²SCAN relaxed it. A reconstruction may have been missed, and no other thickness was tried."], "caution": "Some of these results are doubtful; see the notes after them.", "structure": {"cell": {"a": 4.864}, "sites": [["Y", "1a", 0, 0, 0], ["Y", "3c", 0, 0.5, 0.5], ["O", "1b", 0.5, 0.5, 0.5], ["N", "3d", 0.5, 0, 0]], "relaxed_in": "r²SCAN", "starting_structure": "a calculated one from the Open Quantum Materials Database", "slab": {"atoms": 24, "thickness_A": 10.3, "surface_cell": {"a": 4.86, "b": 6.88, "gamma": 90.0}}}, "values": {"surface_energy_J_per_m2": 1.74, "work_function_eV": 1.91, "tensile_surface_stress_averaged_over_directions_N_per_m": 1.0, "outer_atoms_move_out_from_slab_middle_A": {"Y": -0.17, "N": -0.22}}, "ground_state": {"method": "r²SCAN", "program": "dft", "energy_above_hull_meV_per_atom": 14, "magnetic_order": "none"}, "notes_on_the_results": {"notes": ["Those differ slightly, which adds to the error of any difference between the runs, and can by itself fail a check."]}, "run_times": {"this_property": ["The learned potential PET-OMat, first guess at the structure, which DFT may not use (8 atoms): 10 s on 4 vCPUs (Intel Xeon).", "The learned potential PET-OMat, screening and relaxations of candidate slabs, 3 runs (at most 112 atoms): from 25 s (1 face) to 99 s (7 faces) on 16 vCPUs (AMD EPYC), summing to 2.8 min.", "r²SCAN relaxation in a fixed cell, 2 runs (cell with vacuum): 82 s (24 atoms, 64 k-points, 6 steps) and 8.2 min (40 atoms, 32 k-points, 7 steps) on 16 vCPUs.", "r²SCAN single point, 2 runs (cell with vacuum): 23 s (24 atoms, 144 k-points) and 67 s (40 atoms, 60 k-points) on 16 vCPUs (AMD EPYC).", "r²SCAN single point, 3 runs (8 atoms): from 14 s (2,016 k-points) to 65 s (1,824 k-points) on 4 vCPUs, summing to 2.4 min.", "r²SCAN single point, 2 runs (cell with vacuum): 16 s (24 atoms, 96 k-points) and 47 s (40 atoms, 60 k-points) on 16 vCPUs (AMD EPYC).", "r²SCAN relaxation in a fixed cell, 2 runs (cell with vacuum): 22 s (24 atoms, 48 k-points, 6 steps) and 1.8 min (40 atoms, 32 k-points, 7 steps) on 16 vCPUs.", "Together these used 4.7 vCPU-hours.", "These runs were for 4 cuts of its faces together."]}}